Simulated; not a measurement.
{"formula": "Cu2ZnSiSe2S2", "space_group": "C2", "property": "point defect", "of": {"defect": "Li on Zn's site"}, "method": {"name": "HSE06 supercell at one k-point, with the atoms held where r²SCAN left them after a search in PBEsol, and corrected for its size", "program": "VASP 6.6.1, with our DFT code for the band gap and the permittivities, and pydefect 0.10.1 for the correction"}, "notes": ["Charges from +1 to −1 were calculated, in a supercell of 48 atoms whose images lie 10.1 Å apart. There, at one mean-value k-point, away from Γ, VASP relaxed eight defect structures with PBEsol, and then, with r²SCAN, the best at each charge that the defect held. A relaxation stops, often at its first step in the second functional, once it is predicted to gain under 4 meV more in the first or 8 meV in the second, and that gain is counted. One that runs out of steps may have up to 50 meV left. The size correction (after Kumagai and Oba) uses a static permittivity of 9.2 to 10.2 by axis.", "Only the nearest neighbours are listed, so longer bonds may be left out.", "A shallow level's depth isn't the hybrid's own, since the model takes its mass and permittivity from the study in r²SCAN.", "The remaining notes are on the crystal's structure and ground state.", "r²SCAN puts Cu's and Ag's filled d levels too high, so such a compound's gap is typically 0.6 to 1.1 eV too narrow, and can close."], "caution": "Some of these results are doubtful; see the notes after them.", "structure": {"cell": {"a": 12.006, "b": 5.363, "c": 5.373, "beta": 116.04}, "sites": [["Cu", "4c", 0.2502, 0, 0.2811], ["Zn", "2a", 0, 0.4911, 0], ["Si", "2b", 0, 0.0148, 0.5], ["Se", "4c", 0.1277, 0.7682, 0.8631], ["S", "4c", 0.1204, 0.2381, 0.3859]], "relaxed_in": "r²SCAN", "starting_structure": "a calculated one from the Open Quantum Materials Database"}, "values": {"host_band_gap_eV": 2.06, "stable_charges": [0, -1], "transition_levels": [{"charges": "0/-1", "above_valence_band_eV": 0.11, "below_conduction_band_eV": 1.95, "kind": "shallow acceptor"}]}, "ground_state": {"method": "r²SCAN", "program": "our DFT code", "energy_above_hull_meV_per_atom": 10, "magnetic_order": "none"}, "notes_on_the_results": {"notes": ["VASP then ran HSE06 on two of the defect's structures and on the perfect cell, with the atoms held. Those are the states that were stable in r²SCAN or might become so, and the hybrid hasn't tested any other charge. The valence-band top is the perfect cell's highest level, moved by r²SCAN's step from its k-point to the true top, and the gap of 2.1 eV is HSE06's by our DFT code.", "As the Fermi level rises through the gap, the defect's charge goes from 0 to −1. (0/−1) is shallow: no deeper state of its hole was found, and a hydrogen-like model with a calculated band mass of 0.76 free-electron masses binds it by roughly 0.11 eV. No positive state was found to be stable in the gap.", "Counting from the valence-band top, the study from r²SCAN's energies, in the same gap, has (0/−1) shallow, about 0.11 eV from the valence-band top by a hydrogen-like model.", "At a charge of −1, it has 2 S at 2.40 Å and 2 Se at 2.53 Å, where Zn had 2 S at 2.37 Å and 2 Se at 2.47 Å.", "In HSE06 some of the charge is in a band at a charge of 0, so that state is left out.", "These further numbers aren't settled. A state at a charge of 0 isn't counted, since some of the charge is in a band. If it is counted, then by HSE06's own states, at 0 and −1, (0/−1) lies 0.15 eV above the valence-band top. The energy of so spread a hole depends on the cell. At its one k-point, the perfect crystal's highest filled level lies 0.18 eV below the valence-band top, and the hole gains up to 0.14 eV by exchange with itself."], "on_the_method": {"known_error": "Only two deep acceptors' levels were checked, which were 0.06 and 0.13 eV deeper than measured."}}, "run_times": {"this_property": ["Our DFT code, r²SCAN single point (8 atoms, 60 k-points): 18 s on 4 vCPUs (AMD EPYC 7R13).", "Our DFT code, HSE06 single point with band energies (8 atoms, 5×5×5 k-mesh, bands at 2 k-points): 68 s on 16 vCPUs (AMD EPYC).", "Our DFT code, r²SCAN single point with band energies (8 atoms, 128 k-points, bands at 4 k-points): 18 s on 4 vCPUs (Intel Xeon 6975P-C).", "Our DFT code, r²SCAN DFPT Γ-point phonons, permittivity and Born charges with their ground state (8 atoms, 128 k-points, further k-points of its own for the field's response): 6 s on one H100 GPU.", "pydefect, finite-size charge corrections, 8 runs: 2 to 3 s each on 4 vCPUs (Intel Xeon), summing to 19 s.", "Its runs, timed or not, include those on the perfect crystal, and the semilocal search for the defect's structures."]}}